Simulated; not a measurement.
{"formula": "Sr3GaAlSn2", "space_group": "Imm2", "property": "optical response and colour of a metal", "method": {"name": "r²SCAN", "program": "dft", "known_error": "In our tests on 21 metals, its reflectance near 633 nm missed the measured one by 4 percentage points in the median, but by 19 to 28 in copper, TiN and AuAl₂, and in an earlier test by 38 in VN."}, "notes": ["The spectrum is that of independent particles, without local fields or spin–orbit coupling. The free electrons' damping isn't calculated, but taken as 0.1 eV. The transitions between bands are smeared by 0.1 eV, and their lifetimes, which would smooth peaks and dips, are left out.", "A reflectance is a flat surface's at normal incidence, and the colour is that of its mirror reflection in daylight. They and ε are means over polarisations. The film is free-standing and has that mean ε, and the sunlight is AM1.5G. The sphere is far smaller than the wavelength, and a value for a range is a mean over photon energy.", "The lowest plasmon is taken as the first energy at which ε₁ rises through zero with an ε₂ under 2, or under 5 if that zero is sharp. The strongest peak of energy loss can lie far higher."], "structure": {"cell": {"a": 4.475, "b": 4.963, "c": 19.788}, "sites": [["Sr", "2a", 0, 0, 0], ["Sr", "2a", 0, 0, 0.3632], ["Sr", "2b", 0, 0.5, 0.6788], ["Ga", "2b", 0, 0.5, 0.1185], ["Al", "2b", 0, 0.5, 0.2426], ["Sn", "2a", 0, 0, 0.5401], ["Sn", "2a", 0, 0, 0.8207]], "relaxed_in": "r²SCAN", "starting_structure": "a calculated one from the Open Quantum Materials Database"}, "values": {"unscreened_plasma_energy_of_free_electrons_eV": 2.36, "least_unscreened_plasma_energy_over_polarisations_eV": 1.03, "polarisation_of_plasmon_and_onset": "along a", "lowest_plasmon_eV": 0.64, "interband_onset_eV": 0.59, "width_of_clear_window_above_plasmon_eV": 0.0, "reflectance_percent": {"450 nm": 48, "550 nm": 46, "633 nm": 43, "650 nm": 43}, "permittivity_at_633_nm": {"ε1": 11, "ε2": 16}, "interband_ε2": {"0.5 eV": 2.8, "0.75 eV": 4.0, "1 eV": 10, "1.25 eV": 10, "1.5 eV": 11, "2 eV": 15, "3 eV": 12, "5 eV": 5.3}, "colour_CIELAB": {"L*": 73, "a*": -2, "b*": -3, "C*": 3}, "sunlight_absorbed_by_an_opaque_piece_percent": 57, "daylight_through_a_10_nm_film_percent": 25, "width_of_hyperbolic_range_eV": 0.46, "absorption_of_a_small_sphere_in_water_um2_per_um3": {"400 to 700 nm": 12, "700 to 1350 nm": 3.8}, "mean_interband_ε2_from_800_to_2500_nm": 7.9}, "ground_state": {"method": "r²SCAN", "program": "dft", "energy_above_hull_meV_per_atom": 0, "magnetic_order": "none"}, "notes_on_the_results": {"notes": ["The free electrons' plasma energy is 2.36 eV (2.9 along a, 2.7 along b and 1.0 along c). The plasmon is given for light polarised along a, where the crystal conducts best. With the transitions between bands, the lowest plasmon lies at 0.64 eV, where that polarisation's ε₁ rises through zero and ε₂, with the free electrons' part, is 4.2. With such a loss a zero counts only if its width is under a fifth of its energy, and this one's is 0.12 eV, which depends on the assumed damping. By axis, the lowest plasmons are: 0.64 eV along a, none under 8 eV (a zero at 0.86 eV is too damped) along b and none under 8 eV (a zero at 0.19 eV is too damped) along c.", "Up to 8 eV, the mean ε₂ of the transitions between bands has a local peak of 19 at 2.3 eV. For light polarised along a, the ε₂ of the transitions between bands first reaches 1 at 0.59 eV. It is over 1 at the plasmon, so no clear window, in which it would stay under 1, opens there.", "At 633 nm, by axis, ε is 12 + 20i along a, 7.9 + 9.0i along b and 12 + 17i along c. Depending on the polarisation, it reflects 49% along a, 35% along b and 46% along c, a contrast of 14 points.", "Between 0.5 and 5 eV, a small sphere of it in water absorbs with its most prominent peak at 0.77 eV, where its cross-section for each volume is 8.9 μm² per μm³ and ε is −3.2 + 3.4i for the polarisation that absorbs most. By 5 eV that cross-section has risen further, to 102. The sphere's plasmon needs ε₁ near −3.5 and a small ε₂.", "From 0.3 eV, the lowest energy that is looked at, to 0.76 eV the crystal is hyperbolic: ε₁ is negative for one polarisation and positive for another, and in both larger in size than ε₂. The loss matters least at 0.36 eV, where ε is −41 + 17i along a, −45 + 27i along b and 17 + 3.0i along c. Its upper end is set by the negative ε₁, where ε is −3.2 + 3.4i along b."]}, "run_times": {"this_property": ["r²SCAN single point with independent-particle optics (7 atoms, 320 k-points, 75 empty bands): 12 min on 4 vCPUs (AMD EPYC)."]}}